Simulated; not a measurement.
{"property": "binding of a point defect to a dislocation", "host": "GaSb", "host_structure": "zinc-blende", "dislocation": "90° Shockley partial", "burgers_vector": "1/6⟨112⟩, 2.50 Å long", "line": "⟨110⟩", "glide_plane": "{111}", "core": "Sb core", "form": "glide set, with the double-period reconstruction", "defect": "Ge in place of Sb", "series": ["Substitutes for Sb, and its vacancy, at the 90° Shockley partial (Sb core; double period) in GaSb, by defect", "Ge in place of Sb at the dislocations of GaSb, by dislocation"], "definition": "The defect's energy in the perfect crystal less that at its best place found at the core, each over the same cell without it, so that a positive value means attraction. The defect is defined by the atoms added and removed, and may take any shape. The main value has the Fermi level at the middle of each method's own gap, and on each side the charge that HSE06 makes stable there, among those found. The cores' own bands keep their filling.", "cell": "A periodic cell of 576 atoms, 17.3 Å long along the line, has two straight dislocations of opposite sign, joined by a ribbon of intrinsic stacking fault. Each lies 21 Å from the nearest other, and the cell was strained to cancel its mean stress, except along the line. The two cores are chemically unlike, and can carry opposite charges, which shifts each one's electrostatic potential. One dislocation takes the defect.", "method": "Plane-wave PAW DFT in our DFT code, at 0 K, with no vibrations or spin–orbit coupling. Every run has a cutoff of 330 eV (the middle of its fade, and below the program's default for many elements), with our DFT code's larger frozen core for Sb, and Gaussian smearing of 0.01 eV. r²SCAN relaxed the structures, at its own lattice. The values in HSE06 and a dielectric-dependent r²SCAN hybrid (6.4% exact exchange, which is 1/ε∞ in r²SCAN) are single points on those. Each supercell's energy follows our DFT code's search for lower electronic states, magnetic ones included. The reference is a perfect supercell of 576 atoms with the same length along the line. Forces are under 0.02 eV/Å, at the k-point (¼, ¼, ¼). Charged cells have Kumagai and Oba's correction, with r²SCAN's static permittivity (a mean of 16.8), and the two cells are aligned by the potential at the atoms farthest from the cores. A charge counts only where our own test finds its carriers bound to the defect, and not spread through the cell or along a core. A carrier that only a hybrid's own relaxation would trap is missed.", "search": "At the core the learned potential PET-MAD made 64 relaxations, from unlike sites and from random leaps. At each charge of the main search another learned potential relaxed 44 starts. DFT relaxed 10 structures: the lowest of those and some sites picked for their strain or bonding, and at other charges its own lowest and some with a bond opened. The perfect crystal was searched likewise, with 3 in DFT.", "known_errors": "This kind of calculation missed its small check against measurements. In Si, r²SCAN binds neutral O 44% and neutral B 90% more strongly than measured, and neutral Au 53% more weakly, though measurements average over sites. A weaker check of sites, mostly against images of nitride alloys, passed with 9 of 10: in eight cases in GaN, AlN and diamond (four from one experiment) r²SCAN puts the solute on the observed side of the core, as its size alone would, and in GaN it picks the dislocation that gathers more Al, but not the one that gathers more Mg. Binding energies in other hosts, and the charge levels, are unchecked. In 15 repeats, a cell with 1.8 times the atoms changed r²SCAN's binding by 0.025 eV (3%) on average, and by up to 0.08 eV (20%) for a charged dopant in GaAs. In 5, a longer line changed it by 0.016 eV (1%) on average. In 29 random cases, two searches from different seeds, one twice as wide and neither with exchanges of atoms, gave main values within 0.05 eV in 25. For a vacancy and an interstitial in SiC they differed by 0.6 and 0.7 eV (19 and 66%). In 6 cases the energy at some charge differed by over 0.1 eV, so the other charges and the levels are less sure. On 67 bindings in 14 semiconductors, r²SCAN in VASP differed by 0.024 eV (2%) on average, and at most by 0.18 eV (43%), for Cu in InP. That leaves out five in which VASP ended in another spin state, and those in which it gave no value. In 58 tests of r²SCAN, PBEsol and RPBE on small cells, these settings gave forces within 0.5% of those at 600 eV with the default cores.", "doubts": ["A charged defect's binding here includes the electrostatic potential of a charged line, which depends on the distance to the other core, and in a real crystal on its screening.", "Some of these results are doubtful; see the notes after them."], "charge": {"at_the_core": -1, "in_the_perfect_crystal": -1}, "binding_energy_eV": {"r²SCAN": 0.41, "HSE06": 0.47, "dielectric-dependent r²SCAN hybrid": 0.44}, "agreement": "All find attraction. They span 0.06 eV, or 14% of their mean size.", "by_charge": {"+1": {"r²SCAN at the core": "leaves holes in a band", "r²SCAN in the perfect crystal": "leaves holes in a band"}, "0": {"r²SCAN at the core": "leaves holes in a band", "r²SCAN in the perfect crystal": "leaves holes in a band"}, "−1": {"r²SCAN at the core": "3 Ga + 1 Sb at 2.44–2.76 Å, 0.0 μB", "r²SCAN in the perfect crystal": "4 Ga at 2.46 Å, 0.0 μB", "binding_eV": {"r²SCAN": 0.41, "HSE06": 0.47}}}, "charge_levels": {"about": "Transitions between the charges that count, in eV above the perfect crystal's valence edge, so with no shallow, hydrogen-like ones. HSE06 has only the charges that r²SCAN makes stable in or near its gap, at the core or in the crystal. The core's are given only within the window in which the clean core stays neutral, as judged by the clean array's bands and by opening a bond to trap two carriers. Here it's narrowed by a deeper trap, which separate runs found by relaxing a guest's charged form without the guest.", "r²SCAN": {"crystal's_gap": 0.42, "in_the_perfect_crystal": "none found", "window": [0.07, 0.2], "at_the_core": "none found", "binding_eV_with_the_Fermi_level_at_the_window's_ends": [0.41, 0.41]}, "HSE06": {"crystal's_gap": 0.78, "in_the_perfect_crystal": "none found", "window": [0.1, 0.42], "at_the_core": "none found", "binding_eV_with_the_Fermi_level_at_the_window's_ends": [0.47, 0.47]}}, "by_place": {"about": "r²SCAN's binding at each unlike place that it relaxed, with the charge −1 there and in the perfect crystal.", "columns": ["x from the core's middle (Å)", "y", "the clean site's volume (% over the crystal's)", "nearest atoms", "binding (eV)"], "rows": [[0.9, -0.9, 5.1, "3 Ga + 1 Sb at 2.44–2.76 Å", 0.41], [-0.3, -0.9, 6.0, "3 Ga + 1 Sb at 2.44–2.77 Å", 0.4], [-3.0, -0.9, 8.5, "3 Ga + 1 Sb at 2.44–2.75 Å", 0.33], [-2.2, -4.4, -5.3, "4 Ga at 2.40–2.44 Å", 0.25], [-9.8, 10.0, 0.2, "4 Ga at 2.46 Å", 0.0, "between the dislocations"]]}, "structures_in_r²SCAN": {"about": "Of the main states. Atoms are given in Å from the guest, with z along the line, and at the core y normal to {111}. The crystal's nearest neighbours are 2.66 Å apart. A Löwdin charge depends on its basis, and suits only a comparison of the two places.", "clean_core": {"period_ang": 8.67, "in_8.67_ang_of_line": {"rings_of_3_4_5_or_7_atoms": {"5": 4, "7": 8}, "atoms_without_their_four_usual_neighbours": {"Sb bonded to 3 Ga and 1 Sb": 4}}, "shortest_and_longest_bonds_ang": {"Ga–Sb": [2.6, 2.78], "Sb–Sb": [2.91, 2.91]}, "least_and_greatest_bond_angle_deg": [95, 134]}, "at_the_core": {"ang_from_the_core's_middle": 1.3, "side": "the extra half-plane's (compressed)", "clean_site's_Voronoi_volume_percent_over_the_crystal's": 5.1, "clean_site's_neighbours": {"Ga": 3, "Sb": 1}, "electron's_potential_energy_at_the_clean_site_over_the_far_atoms'_eV": -0.54, "nearest_atoms": "3 Ga + 1 Sb at 2.44–2.76 Å", "ang_off_its_site": 0.02, "host_atoms_that_moved_over_0.3_bonds": 0, "Lowdin_charge_e": -0.06, "moment_added_to_the_cell_muB": 0.0, "charge_correction_eV": 0.03, "atoms": ["Ge 0.00 0.00 0.00", "Ga -1.34 1.04 1.76", "Ga -0.49 -2.38 -0.50", "Ga 0.20 1.12 -2.23", "Sb 2.50 0.05 1.17", "Sb 0.55 -3.47 1.65", "Sb 2.63 0.19 -2.94", "Sb -0.70 3.67 1.56", "Sb -3.85 0.20 1.40", "Ga 3.88 1.10 -0.82", "Ga 2.99 -2.54 1.46", "Sb 0.56 -3.45 -2.69", "Sb -1.16 0.02 -4.26", "Sb -1.18 0.01 4.30", "Sb -2.97 -3.33 -0.69", "Sb -0.48 3.71 -2.74", "Ga -0.69 -2.58 3.83"]}, "in_the_perfect_crystal": {"nearest_atoms": "4 Ga at 2.46 Å", "ang_off_its_site": 0.0, "host_atoms_that_moved_over_0.3_bonds": 0, "Lowdin_charge_e": -0.1, "moment_added_to_the_cell_muB": 0.0, "charge_correction_eV": 0.04, "atoms": ["Ge 0.00 0.00 0.00", "Ga 2.32 0.82 0.00", "Ga 0.00 -2.46 0.00", "Ga -1.16 0.82 2.01", "Ga -1.16 0.82 -2.01", "Sb 1.23 -3.51 2.14", "Sb 3.72 0.01 2.14", "Sb 3.72 0.01 -2.14", "Sb 1.23 -3.51 -2.14", "Sb 2.49 3.50 0.00", "Sb -2.47 -3.51 0.00", "Sb -3.71 0.01 -2.16", "Sb -1.25 3.50 2.16", "Sb -3.71 0.01 2.16", "Sb -1.25 3.50 -2.16", "Sb -0.02 0.01 4.30", "Sb -0.01 0.01 -4.30"]}}, "notes_on_the_results": {"doubts": ["In r²SCAN the clean cell would itself take up charge at that Fermi level, so the neutral line isn't the true reference there.", "Our DFT code warned of gap_may_close in HSE06 and the dielectric-dependent r²SCAN hybrid."]}, "run_times": ["r²SCAN relaxation of the host alone in the dipole's cell, with a search for lower electronic states, in our DFT code (576 atoms): 64 s on one H100.", "a search of a defect's sites and shapes, with the learned potential PET-MAD, 2 runs (576 atoms): 206 to 317 s each on 16 vCPUs (AMD EPYC).", "r²SCAN relaxation of the defect in the dipole's cell, with a search for lower electronic states, in our DFT code, 10 runs (576 atoms): 61 to 125 s each on one H100.", "relaxations with a learned potential, and not DFT, 6 runs (576 atoms): 3 to 5 s each on one shared H100.", "HSE06 single point of the defect in the dipole's cell, with a search for lower electronic states, in our DFT code, 2 runs (576 atoms): 129 to 133 s each on one H100.", "HSE06 single point of the host alone in the dipole's cell, with a search for lower electronic states, in our DFT code (576 atoms): 132 s on one H100.", "r²SCAN relaxation of carriers that the clean core traps, in the dipole's cell, with a search for lower electronic states, in our DFT code, 2 runs (576 atoms): 67 to 74 s each on one H100.", "HSE06 single point of carriers that the clean core traps, in the dipole's cell, with a search for lower electronic states, in our DFT code (576 atoms): 142 s on one H100.", "dielectric-dependent r²SCAN hybrid single point of the defect in the dipole's cell, with a search for lower electronic states, in our DFT code (576 atoms): 169 s on one H100.", "dielectric-dependent r²SCAN hybrid single point of the host alone in the dipole's cell, with a search for lower electronic states, in our DFT code (576 atoms): 180 s on one H100.", "r²SCAN relaxation of the host alone in the perfect supercell, with a search for lower electronic states, in our DFT code (576 atoms): 57 s on one H100.", "r²SCAN relaxation of the defect in the perfect supercell, with a search for lower electronic states, in our DFT code, 3 runs (576 atoms): 58 to 71 s each on one H100.", "HSE06 single point of the defect in the perfect supercell, with a search for lower electronic states, in our DFT code (576 atoms): 144 s on one H100.", "HSE06 single point of the host alone in the perfect supercell, with a search for lower electronic states, in our DFT code (576 atoms): 136 s on one H100.", "dielectric-dependent r²SCAN hybrid single point of the defect in the perfect supercell, with a search for lower electronic states, in our DFT code (576 atoms): 163 s on one H100.", "dielectric-dependent r²SCAN hybrid single point of the host alone in the perfect supercell, with a search for lower electronic states, in our DFT code (576 atoms): 161 s on one H100."]}